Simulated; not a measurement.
{"title": "Further dissociation, on bare Co(0001): first TiCl₄ dissociates at its bond to Cl; and in this step the fragment gives Cl to the face", "sort": "further dissociation", "process": "Steps of this sort occur in chemical vapour and atomic layer deposition. These molecules and this surface are one of many combinations that were calculated for comparison, and need not be a working process.", "equation": "TiCl₃* → TiCl₂* + Cl*", "notation": "A star marks what is bound to the surface.", "surface": "bare Co(0001), carrying the product of TiCl₄ → TiCl₃* + Cl*. Its Ti atom is bonded to seven Co of the face's own", "molecules": ["TiCl₄, titanium tetrachloride"], "series": [{"series": "on several surfaces: first TiCl₄ dissociates at its bond to Cl; and in this step the fragment gives Cl to the face", "what_changes": "the surface", "here": "bare Co(0001)"}, {"series": "on bare Co(0001): first TiL₄ dissociates at its bond to L; and in this step the fragment gives L to the face", "what_changes": "the ligand L", "here": "Cl"}, {"series": "on bare Co(0001): TiCl₄ loses one Cl after another, the first as it arrives from the gas", "what_changes": "the number of ligands already lost", "here": 1}], "method": {"slab": "The slab was cut from the bulk crystal, with 4 atomic layers. The lowest 2 are held at the bulk's places. The cell has r²SCAN+rVV10's own lattice constants. For this record DFT relaxed all but the 32 held atoms of the slab's 69 (Co₆₄TiCl₄), in a periodic cell of 9.85 by 9.85 Å at 120° (0.84 nm²) that is 22.5 Å high.", "dft": "Plane-wave PAW DFT in our DFT code, with a cutoff of 510 eV (around which the plane waves fade out), a 3×3 mesh of k-points shifted from Γ by 0.5 and 0.5 of a step, Gaussian smearing of 0.2 eV and a dipole correction. Structures were converged on r²SCAN+rVV10's own forces, to 0.03 eV/Å unless a doubt says otherwise, by our optimiser, in which a learned potential only chooses the next point. Each energy is then a single point with a search for lower electronic states, magnetic ones included. That search keeps the metal's magnetic order.", "search": "Paths were searched with the potential PET-OMat (PET-OMat-S 1.0, learned from PBE with spin), with D3(BJ) added. From 9 choices of reacting atoms it relaxed 200 poses with the bonds half made, tried to climb from 24 of them to saddles, and drove the bonds from 20 other starts, and found 38 paths, repeats included. The choices were of these sorts: towards a Co atom bonded to one Cl, nine Co and one Ti; towards a Co atom bonded to nine Co and one Ti; towards a Co atom bonded to nine Co. A second learned potential made 147 further searches for saddles. The path that is given began as the second potential's proposal. 10 of the lowest paths were then tried in DFT. The record gives one that runs downhill from the gas if there is one, and otherwise the lowest, preferring those without side reactions. Each saddle has a negative curvature in DFT, and was followed down on both sides. A lower path, or another reaction altogether, may exist.", "zero_point_terms": "They are harmonic, from the vibrations of 7 atoms at and around the reacting bonds, with all the others held. Each is for r²SCAN+rVV10's own states, and needn't suit a method whose value is between others.", "warnings": "The optimiser's points go through the program's interface for dynamics, which can warn of a trajectory's energy whenever the search jumps to an unrelated structure. A real change of electronic state at a given structure shows against its single point, and is then listed as a doubt."}, "known_errors": ["This sort of step hasn't been checked against measurements. Where 17 of our saddles' energies from the gas were set against experiments, mostly for small molecules on silicon and metals, r²SCAN+rVV10 was off by 0.38 eV on average (70% of their mean size), and too low in 16. On the same structures the error was 0.30 eV (55%) in rev-vdW-DF2, 0.28 eV (51%) in RPBE.", "In 97 random steps of this kind, searched with one potential, a second search with twice the tries found a path more than 0.1 eV lower, or one with no barrier, in 16, where barriers averaged 0.9 eV. Three slower ones hadn't ended, and neither search can find a mechanism that wasn't among its routes.", "On our structures, mostly of non-metals, VASP's single points repeated 133 of r²SCAN+rVV10's barriers to 0.008 eV on average (1% of their mean size), and 159 reaction energies to 0.012 eV (1%). A finer k-mesh moved such values by under 0.01 eV on average (under 1%), and by 0.17 eV at most.", "Energies are electronic ones, extrapolated to no smearing, with no zero-point, thermal or entropy terms and no spin–orbit coupling. They hold for this slab and coverage, and the slab's size wasn't varied for this case."], "reacting_bonds": {"site_and_mechanism": "towards a Co atom bonded to nine Co", "bonds_to_break": ["Ti65–Cl69"], "pairs_that_the_search_drew_together": ["Cl69–Co58"]}, "outcome": "One saddle was found on the path.", "values": [{"quantity": "barrier", "definition": "The energy of the saddle less that of the surface before the step.", "eV": {"r²SCAN+rVV10": 0.49, "rev-vdW-DF2": 0.41, "RPBE": 0.54}, "agreement": "The slab's 2 methods with dispersion span 0.08 eV, or 16% of r²SCAN+rVV10's value.", "zero_point_term_to_add_eV": {"r²SCAN+rVV10": -0.02}}, {"quantity": "reverse barrier", "definition": "The energy of the saddle less that of the path's end.", "eV": {"r²SCAN+rVV10": 0.15, "rev-vdW-DF2": 0.14, "RPBE": 0.11}, "agreement": "The slab's 2 methods with dispersion span 0.01 eV, or 7% of r²SCAN+rVV10's value.", "zero_point_term_to_add_eV": {"r²SCAN+rVV10": -0.01}}, {"quantity": "reaction energy", "definition": "The energy of the path's end less that of the surface before the step. It's negative where the step releases energy. The product is the minimum in which this path ends, and may not be the lowest.", "eV": {"r²SCAN+rVV10": 0.35, "rev-vdW-DF2": 0.27, "RPBE": 0.43}, "zero_point_term_to_add_eV": {"r²SCAN+rVV10": 0.0}}, {"quantity": "reaction energy to the lowest product found", "definition": "The same equation's energy, to the lowest product of a separate search over sites and conformers, which a learned potential proposed and DFT relaxed. No path to that product was calculated. This case's series take this value. Its route or site, before it relaxed: towards a Co atom bonded to one Cl, nine Co and one Ti. In it Ti65 is bonded to Co61, Cl67, Cl68, Co64, Co49 and Co60; Cl69 is bonded to Co58, Co63 and Co62.", "eV": {"r²SCAN+rVV10": 0.15, "rev-vdW-DF2": 0.19, "RPBE": 0.31}}], "rate_constants": {"about": "log₁₀ of rates in s⁻¹ over one saddle at one site, by harmonic transition-state theory. Each takes its method's energies, and r²SCAN+rVV10's quantum vibrations of the atoms that the zero-point terms cover, with those under 50 cm⁻¹ raised to that. The spread is that of the methods with dispersion. It isn't the whole error, since tunnelling, other paths, anharmonic motion and the other atoms' entropy are left out. None is given where a barrier is too low for the theory, or from a molecule that the method binds by under 3kT. They haven't been checked against measurements, and aren't rates of growth or etching.", "tables": [{"of": "From the surface before the step over the saddle.", "rates": [{"celsius": 100, "log10_per_second": {"r²SCAN+rVV10": 6.0, "rev-vdW-DF2": 7.1, "RPBE": 5.3}, "spread_in_decades": 1.1}, {"celsius": 200, "log10_per_second": {"r²SCAN+rVV10": 7.4, "rev-vdW-DF2": 8.3, "RPBE": 6.9}, "spread_in_decades": 0.9}, {"celsius": 300, "log10_per_second": {"r²SCAN+rVV10": 8.3, "rev-vdW-DF2": 9.0, "RPBE": 7.9}, "spread_in_decades": 0.7}, {"celsius": 400, "log10_per_second": {"r²SCAN+rVV10": 9.0, "rev-vdW-DF2": 9.6, "RPBE": 8.6}, "spread_in_decades": 0.6}]}, {"of": "Backwards from the path's end over the saddle.", "rates": [{"celsius": 100, "log10_per_second": {"r²SCAN+rVV10": 10.8, "rev-vdW-DF2": 10.9, "RPBE": 11.3}, "spread_in_decades": 0.1}, {"celsius": 200, "log10_per_second": {"r²SCAN+rVV10": 11.3, "rev-vdW-DF2": 11.3, "RPBE": 11.6}, "spread_in_decades": 0.0}, {"celsius": 300, "log10_per_second": {"r²SCAN+rVV10": 11.5, "rev-vdW-DF2": 11.6, "RPBE": 11.9}, "spread_in_decades": 0.1}, {"celsius": 400, "log10_per_second": {"r²SCAN+rVV10": 11.7, "rev-vdW-DF2": 11.8, "RPBE": 12.0}, "spread_in_decades": 0.1}]}]}, "states": {"about": "All of these are r²SCAN+rVV10's, unless a key names another method. An atom's number is its place in the cell, and a bonded neighbour is any atom within about 1.3 times the sum of the covalent radii, which at a saddle can be a mere contact. Energies count from the surface before the step, with any arriving gas far away. An imaginary wavenumber is from DFT's curvature along a direction that the optimiser's model gave, so its size is a lower limit. Atoms' moments are Hirshfeld's. A d band's centre is taken from 10 eV below the Fermi level to 5 eV above. The dipole is the whole cell's, and is positive where its positive end is on top.", "in_order": [{"state": "the surface before the step", "is": "a minimum", "energy_eV": 0.0, "lengths_Å": {"Ti65–Cl69": 2.29, "Cl69–Co58": 3.46}, "bonded_neighbours_Å": {"Co58": "9 Co at 2.37 to 2.48", "Ti65": "Co61 2.14, Co62 3.04, Co60 3.07, Cl67 2.28, Cl68 2.29, Cl69 2.29", "Cl69": "Ti65 2.29, Co62 2.48"}, "bader_charges_e": {"Co58": 0.01, "Ti65": 1.68, "Cl69": -0.61}, "moments_muB": {"cell": 114.33, "Co58": 1.83, "Ti65": -0.5, "Cl69": 0.01}, "work_function_eV": 4.95, "d_band_centres_from_the_fermi_level_eV": {"Co58": -1.83, "Ti65": 0.24}, "cell's_moment_by_method_muB": {"r²SCAN+rVV10": 114.3, "rev-vdW-DF2": 105.3, "RPBE": 106.3}, "dipole_e_Å": 0.1}, {"state": "the path's start", "is": "a minimum", "energy_eV": 0.0, "lengths_Å": {"Ti65–Cl69": 2.29, "Cl69–Co58": 3.43}}, {"state": "the saddle", "is": "a saddle", "energy_eV": 0.49, "lengths_Å": {"Ti65–Cl69": 3.11, "Cl69–Co58": 2.52}, "imaginary_wavenumber_per_cm": 108, "bonded_neighbours_Å": {"Co58": "9 Co at 2.42 to 2.49, Cl69 2.52", "Ti65": "Co61 2.14, Co64 2.68, Co60 2.82, Co49 2.90, Cl67 2.29, Cl68 2.31", "Cl69": "Co62 2.36, Co57 2.40, Co58 2.52"}, "bader_charges_e": {"Co58": 0.11, "Ti65": 1.53, "Cl69": -0.61}, "moments_muB": {"cell": 113.7, "Co58": 1.82, "Ti65": -0.98, "Cl69": 0.05}, "work_function_eV": 4.91, "dipole_e_Å": 0.11, "other_bonds_since_the_reactants": "Co57–Cl69 and Co64–Ti65 formed"}, {"state": "the path's end", "is": "a minimum", "energy_eV": 0.35, "lengths_Å": {"Ti65–Cl69": 4.05, "Cl69–Co58": 2.32}, "bonded_neighbours_Å": {"Co58": "Cl69 2.32, 9 Co at 2.42 to 2.49", "Ti65": "Cl67 2.29, Cl68 2.29, Co64 2.30, Co61 2.33, Co49 2.77, Co60 2.81", "Cl69": "Co58 2.32, Co62 2.35, Co57 2.39"}, "bader_charges_e": {"Co58": 0.13, "Ti65": 1.49, "Cl69": -0.56}, "moments_muB": {"cell": 113.82, "Co58": 1.77, "Ti65": -1.0, "Cl69": 0.08}, "work_function_eV": 4.92, "dipole_e_Å": 0.11, "other_bonds_since_the_reactants": "Co57–Cl69 and Co64–Ti65 formed, and Co62–Ti65 parted"}]}, "structures": {"about": "Positions in Å of the reacting groups and the atoms that hold them, with the vacuum along +z. The slab is periodic in its plane, so two bonded atoms may be printed a cell apart. The minima and saddles are r²SCAN+rVV10's.", "the path's start": "Co49 6.12 9.28 12.11; Co57 1.23 9.25 11.94; Co58 -0.01 11.38 11.96; Co60 2.48 7.11 12.13; Co61 3.69 9.24 11.85; Co62 2.44 11.38 12.16; Co64 4.94 7.11 11.95; Ti65 3.63 9.25 13.99; Cl67 5.78 9.71 14.62; Cl68 2.84 7.19 14.59; Cl69 2.15 10.90 14.58", "the saddle": "Co49 6.11 9.28 12.11; Co57 1.25 9.26 12.01; Co58 0.01 11.38 12.06; Co60 2.45 7.08 12.09; Co61 3.69 9.25 11.81; Co62 2.47 11.38 12.08; Co64 4.92 7.13 12.00; Ti65 3.88 8.73 13.88; Cl67 5.78 9.75 14.65; Cl68 2.49 7.02 14.55; Cl69 1.38 10.57 14.01", "the path's end": "Co49 6.13 9.29 12.10; Co57 1.26 9.27 12.02; Co58 -0.02 11.39 12.04; Co60 2.45 7.09 12.08; Co61 3.69 9.25 11.92; Co62 2.46 11.39 12.07; Co64 4.96 7.08 11.95; Ti65 4.32 8.16 13.87; Cl67 5.93 9.59 14.65; Cl68 2.48 7.00 14.61; Cl69 1.17 10.71 13.91"}, "run_times": ["search for the lowest product with the learned potential PET-OMat and D3(BJ), 2 runs (69 atoms): 115 to 142 s each on 16 vCPUs (AMD EPYC, Intel Xeon).", "first guesses at the step's saddles with the learned potential PET-OMat and D3(BJ), 2 runs (69 atoms): 114 to 195 s each on 16 vCPUs (AMD EPYC).", "relaxations with a learned potential, and not DFT, 2 runs (69 atoms): 37 to 50 s each on one shared H100.", "checks of the proposed structures with the learned potential PET-OMat and D3(BJ), 3 runs (69 atoms): 14 to 39 s each on 8 vCPUs (AMD EPYC, Intel Xeon).", "r²SCAN+rVV10 relaxation in our DFT code, with the learned potential PET-OMat choosing the steps, 10 runs (64 to 69 atoms): 369 to 823 s each on 16 vCPUs (AMD EPYC, Intel Xeon).", "r²SCAN+rVV10 single point in our DFT code, with a search for lower electronic states, 13 runs (64 to 69 atoms): 288 to 1,111 s each on 16 vCPUs (AMD EPYC, Intel Xeon).", "r²SCAN+rVV10 relaxation of a molecule in our DFT code, with the learned potential PET-MAD choosing the steps (5 atoms): 15 s on 8 vCPUs (AMD EPYC).", "r²SCAN+rVV10 single point of a molecule in our DFT code, with a search for lower electronic states (5 atoms): 28 s on 8 vCPUs (AMD EPYC).", "search for the step's paths with the learned potential PET-OMat and D3(BJ) (69 atoms): 1,062 s on 16 vCPUs (AMD EPYC).", "searches for saddles and their ends with a learned potential, and not DFT, 3 runs (69 atoms): 10 to 36 s each on one shared H100.", "turning groups about their bonds, with no energies: 2 s on 4 vCPUs (AMD EPYC).", "r²SCAN+rVV10 search for saddles and their ends in our DFT code, with the learned potential PET-OMat choosing the steps (69 atoms): 18,875 s on 16 vCPUs (Intel Xeon).", "rev-vdW-DF2 single point in our DFT code, with a search for lower electronic states, 2 runs (69 atoms): 300 to 340 s each on 16 vCPUs (AMD EPYC).", "RPBE single point in our DFT code, with a search for lower electronic states, 2 runs (69 atoms): 155 to 427 s each on 16 vCPUs (AMD EPYC).", "rev-vdW-DF2 single points on 2 structures in our DFT code, with a search for lower electronic states (69 atoms): 481 s on 16 vCPUs (Intel Xeon).", "RPBE single points on 2 structures in our DFT code, with a search for lower electronic states (69 atoms): 399 s on 16 vCPUs (Intel Xeon).", "r²SCAN+rVV10 force constants by finite differences in our DFT code, 3 runs (69 atoms): 2,277 to 3,946 s each on 16 vCPUs (AMD EPYC, Intel Xeon)."]}